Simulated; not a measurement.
{"formula": "K2NpPuTe4", "space_group": "P2/m", "property": "magnetic ordering temperature, exchange couplings and magnons", "method": {"name": "r²SCAN linear response, with a classical Monte Carlo", "program": "The DFT code and UppASD 6.0.2", "known_error": "Our tests had too few crystals with such spins to give its error."}, "notes": ["These values belong to the calculated collinear order, which may well not be the real one, and another order would have others.", "Because of the f moments of Np and Pu, none of the figures below is given as a value.", "The spins are turned slightly, with all the electrons free to relax, and the energy is mapped on E = −Σ J e·e over pairs of unit vectors, so a positive J favours parallel spins.", "The response is on a k-mesh of 360 points, with 92 empty bands and a smearing of 0.1 eV.", "The Curie–Weiss temperature is much rougher than an ordering temperature, and can have the wrong sign where couplings compete.", "The remaining notes are on the crystal's structure and ground state.", "A partly filled 5f shell has several states in r²SCAN, and a calculation can end in one that is up to 0.1 eV per atom above the lowest, with another gap and another ranking of the magnetic orders.", "The ground state's moments on neptunium and plutonium are the spins alone, without the orbital moments that spin–orbit coupling brings. The real moments on neptunium and plutonium, and their order, may be quite different, or they may vanish.", "Spin–orbit coupling, which is left out, splits the 5f bands of neptunium and plutonium, and may change the band gap markedly.", "r²SCAN+rVV10 can choose the wrong magnetic order, or give one to a crystal that really has none."], "caution": "Some of these results are doubtful; see the notes after them.", "structure": {"cell": {"a": 7.861, "b": 4.53, "c": 8.352, "beta": 89.93}, "sites": [["K", "1a", 0, 0, 0], ["K", "1e", 0.5, 0.5, 0], ["Np", "1c", 0, 0, 0.5], ["Pu", "1h", 0.5, 0.5, 0.5], ["Te", "2m", 0.3336, 0, 0.7128], ["Te", "2n", 0.1666, 0.5, 0.2859]], "relaxed_in": "r²SCAN+rVV10", "starting_structure": "a calculated one from the Alexandria database"}, "values": {"curie_temperature_K": null}, "ground_state": {"method": "r²SCAN+rVV10", "program": "dft", "energy_above_hull_meV_per_atom": 32, "magnetic_order": "ferromagnetic", "kind_of_order_is_decided_in_this_method": false}, "notes_on_the_results": {"notes": ["In this calculation it is an insulator, with a gap of 0.35 eV. That is judged on a k-mesh, between whose points so narrow a gap may close. Its spins are Np 3.96 and Pu 5.05 μB, with what they induce around them. Spin–orbit coupling is left out, and the functional describes the f moments of Np and Pu badly, so what follows may be far from the truth.", "The chief couplings in meV, each with the first atom's number of such neighbours: Np–Np +1.36 (2 at 4.53 Å), +0.02 (2 at 8.35 Å); Pu–Pu −0.64 (2 at 4.53 Å); Np–Pu +5.09 (4 at 4.54 Å).", "All of one atom's couplings add up to: Np +23.2, Pu +18.5 meV. The model fades them out between 7 and 14 Å, and each sum is of the faded ones, though the chief couplings are given whole.", "In the model this order is stable against every small turn, so no spiral, canting or other order lies lower.", "In a classical Monte Carlo (UppASD) it orders at 39 K, against 81 K in mean field. In one direction its order has next to no stiffness, since its layers or chains are hardly coupled or since couplings cancel, and a lone layer or chain of such spins never quite orders. So the Monte Carlo's figure is only an estimate: the temperature at which the order spreads across the finite sample that was simulated, or across one of its layers. Whether and where the real crystal orders would depend on its anisotropy and on quantum fluctuations, which are left out. The Curie–Weiss temperature is +76 K for these classical spins.", "Magnons, by UppASD's linear spin-wave theory without anisotropy: their band is 18 meV wide, and the stiffness D of ħω = Dq² is 12 meV Å², the geometric mean of three principal values that run from 1.1 to 69. That is an exchange stiffness A of 0.15 pJ/m.", "In our tests this response put near neighbours' couplings up to about 4 meV too far in favour of the order that it started from. With couplings as weak as these, that can decide whether the order is stable, and raise its temperature and its magnons' energies and speeds.", "With the same couplings, quantum spins that all had one S would have mean-field and Curie–Weiss temperatures (S + 1)/S times as large as these classical ones. But the model's moments differ in size, and if the real spins do too, no such factor holds.", "The remaining notes are on the crystal's structure and ground state.", "The magnetic order is undecided, since the lowest states are too close to rank with confidence.", "The magnetic order is in doubt, since the runs that ranked the orders may have filled the orbitals differently.", "In r²SCAN+rVV10, a gap as narrow as this crystal's is often half the real one, or less."]}, "run_times": {"this_property": ["r²SCAN single point (8 atoms, 48 k-points, spin-polarised, light settings): 86 s on 4 vCPUs (Intel Xeon).", "r²SCAN single point with exchange couplings (8 atoms, 360 k-points, spin-polarised): 41 min on 32 vCPUs (Intel Xeon).", "UppASD, classical Heisenberg Monte Carlo temperature scan with the model's ground state and spin waves (2 spins and 74 couplings per cell, supercells of some thousands of spins): 68 s on 16 vCPUs (Intel Xeon).", "Together these used 22 vCPU-hours."]}}